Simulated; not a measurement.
{"what": "The passage of one Pt atom through monolayer 1T-ZrS₂ with two S vacancies, one in each face and as close as they can be.", "series": ["Metals through monolayer 1T-ZrS₂ with two S vacancies, one in each face and as close as they can be (the metal changes)", "Pt through openings in monolayer 1T-ZrS₂ (the opening changes)", "Pt through sheets with two chalcogen vacancies, one in each face and as close as they can be (the sheet changes)"], "method": "Plane-wave PAW DFT in our DFT code, with a smooth cutoff about 570 eV, Gaussian smearing of 0.01 eV, a dipole correction and a search for lower electronic states at each minimum and top. Structures, and every value that names no other method, are from r²SCAN+rVV10 on Γ alone, at its own lattice constant. The values of HSE06+rVV10, rev-vdW-DF2, RPBE are single points at those structures, and not their own minima or saddles. HSE06's rVV10 has our DFT code's own fitted damping. RPBE has no dispersion. Each value under energies includes the change that r²SCAN+rVV10 gave on a Γ-centred 3×3 k-mesh. The periodic cell is neutral, with one guest, and the sheet free-standing, with no substrate, metal film or field. Energies are static, with no zero-point or thermal terms, and with collinear spin and no spin–orbit coupling.", "search": "The learned potential PET-MAD-S 1.6 proposed the structures: it dropped the atom on up to ten spots of each face (or of one, where they're alike) and put it at 16 random places in the sheet, all within 3.4 Å of the defect's middle, and relaxed 7 ways through, of which 2 had their minima relaxed in DFT. The minima and tops given here were then relaxed in r²SCAN+rVV10, with every atom free and the cell fixed, the tops by a climbing elastic band. The atom was also dropped into the widest channel in r²SCAN+rVV10 itself. The path is the lowest over all those hops, which may be joined through copies by symmetry. Hops that looked far lower than the highest weren't climbed. No path was tried on which the atom stays behind in place of one of the sheet's, so a lower route may exist.", "lab_check": "The barriers are unchecked, as we found no measured one for a metal's passage through a known opening. Against related measurements, mostly on supported sheets or bulk crystals, r²SCAN+rVV10 missed two of our marks. Taking a top under the free atom's energy plus 0.3 eV as passable, it gave 4 of 5 reported outcomes (3 of them inferred with DFT's help), but not the only one that was blocked, Au at bilayer silica. For K on graphene it gave a binding 46% (0.46 eV) stronger, and a height just over 7% lower, than those on graphite, against marks of 25% and 7%. It met our marks on 6 bond lengths in graphene's holes (1.2% off on average; 4 are EXAFS fits of N-doped carbon powders) and on adatoms' sites and magnetism (5 of 6 right, but not Co's site).", "known_errors": "The search can miss a lower path or minimum. A second one, with other random starts and twice the effort, moved 5 of 58 random cases' barriers by over 0.1 eV: one down by 0.4 eV (53%), and four up by 8 to 14%. Another learned potential led DFT to a barrier over 0.1 eV lower in 2 of 27 (by 4 to 5%), and to such a deeper minimum in 1 of 28 (by 7% of its binding). Cells about twice as large moved 10 barriers by 0.05 eV on average (1.5% of their mean, but 45% of the smallest), and their binding energies by up to 7%, though the cases that depend most on the k-mesh weren't among them. In 4 cases VASP, on the same structures, differed by up to 0.02 eV in the barrier (at most 8%) and up to 0.13 eV in the binding energy (29% of that one).", "definitions": "A minimum counts if the guest has pulled none of the sheet's atoms from its place and lies within 4.2 Å of the defect's axis, or else only where no other was found. A landing is the lowest such one that an atom dropped from that side relaxed into, which can lie within the sheet, or at which the proposed paths stopped at over 1.9 Å from the middle on that side, if the way from there has the same top. A barrier is the path's top over that landing, so it leaves out the energy to get away again afterwards. The binding energy is the free atom's and the empty sheet's, less that of the deepest minimum that counts, which needn't lie on the path. A height is over the sheet's middle plane, as that lies about the atom. The solid metal is fcc Pt.", "empty_sheet": {"cell": "Zr16S30", "unstrained_lattice_constant_A": 3.678, "faces_are_alike": true, "widest_straight_channel_radius_to_the_nuclei_A": 2.24, "cell_moment_muB": {"r²SCAN+rVV10": 2.0, "HSE06+rVV10": 2.0, "rev-vdW-DF2": 2.0, "RPBE": 2.0}, "about_the_moments": "On the finer k-mesh r²SCAN+rVV10 gives the cell 2.22 μB, so these moments, and the splitting of any levels, come partly from the coarser one.", "highest_filled_and_lowest_empty_level_from_the_upper_vacuum_eV": {"r²SCAN+rVV10": [-5.22, -5.12], "HSE06+rVV10": [-5.25, -4.98]}, "about": "This is the lowest form that was found from starts near the plain cut. One whose atoms have hopped to other sites could be lower.", "largest_move_as_the_opening_relaxed_A": 0.41}, "free_atom_moment_muB": {"r²SCAN+rVV10": 2.0, "HSE06+rVV10": 2.0, "rev-vdW-DF2": 2.0, "RPBE": 2.0}, "outcome": "In r²SCAN+rVV10 the cell's moment is 0 μB at the upper landing and 2 at the top, so the barrier assumes that the spin changes freely on the way. In r²SCAN+rVV10 the opening holds the atom 2.1 eV more tightly than the perfect sheet does, so getting away costs more than passing.", "energies": {"barrier_from_above_eV": {"r²SCAN+rVV10": 1.17, "HSE06+rVV10": 1.06, "rev-vdW-DF2": 1.14, "RPBE": 1.27}, "binding_energy_eV": {"r²SCAN+rVV10": 7.07, "HSE06+rVV10": 6.69, "rev-vdW-DF2": 6.88, "RPBE": 5.8}, "top_over_the_free_atom_eV": {"r²SCAN+rVV10": -5.9, "HSE06+rVV10": -5.64, "rev-vdW-DF2": -5.73, "RPBE": -4.53}, "deepest_minimum_over_the_solid_metal_eV": {"r²SCAN+rVV10": -0.96}, "top_over_the_solid_metal_eV": {"r²SCAN+rVV10": 0.21}, "deepest_minimum_over_an_adatom_on_the_perfect_sheet_eV": {"r²SCAN+rVV10": -2.09, "HSE06+rVV10": -1.89, "rev-vdW-DF2": -1.92, "RPBE": -1.83}, "top_over_an_adatom_on_the_perfect_sheet_eV": {"r²SCAN+rVV10": -0.92, "HSE06+rVV10": -0.83, "rev-vdW-DF2": -0.78, "RPBE": -0.57}}, "rates": {"about": "log₁₀ of the passages a second of an atom at the upper landing, by Arrhenius's law with an assumed, and not calculated, attempt frequency of 10¹³ per second. It leaves out getting away on the far side, and the atom's leaving by easier ways.", "at_100_C": {"r²SCAN+rVV10": -2.8, "HSE06+rVV10": -1.3, "rev-vdW-DF2": -2.4, "RPBE": -4.2, "spread_in_decades": 2.8}, "at_400_C": {"r²SCAN+rVV10": 4.2, "HSE06+rVV10": 5.1, "rev-vdW-DF2": 4.5, "RPBE": 3.5, "spread_in_decades": 1.6}}, "landing_from_above": {"height_A": 1.5, "nearest_neighbours_A": {"Zr": [2.63, 2.63, 2.67]}, "guest_hirshfeld_moment_muB": 0.0, "guest_bader_charge_e": -0.97, "largest_move_of_a_sheet_atom_A": 0.37, "cell_moment_muB": {"r²SCAN+rVV10": 0.0, "HSE06+rVV10": 0.0, "rev-vdW-DF2": 0.0, "RPBE": 0.0}, "highest_filled_and_lowest_empty_level_from_the_upper_vacuum_eV": {"r²SCAN+rVV10": [-5.16, -5.04], "HSE06+rVV10": [-5.19, -4.88]}}, "top_of_the_path": {"height_A": -0.2, "nearest_neighbours_A": {"Zr": [2.51, 2.51, 2.61]}, "guest_hirshfeld_moment_muB": 0.02, "guest_bader_charge_e": -0.99, "largest_move_of_a_sheet_atom_A": 0.25, "cell_moment_muB": {"r²SCAN+rVV10": 2.0, "HSE06+rVV10": 2.0, "rev-vdW-DF2": 2.0, "RPBE": 2.0}, "about_the_moments": "On the finer k-mesh r²SCAN+rVV10 gives the cell 1.55 μB, so these moments, and the splitting of any levels, come partly from the coarser one.", "highest_filled_and_lowest_empty_level_from_the_upper_vacuum_eV": {"r²SCAN+rVV10": [-5.39, -5.23], "HSE06+rVV10": [-5.42, -5.08]}, "energy_of_bending_the_sheet_alone_eV": 0.56}, "path": {"about": "From above to below, in r²SCAN+rVV10, without the finer mesh. Energies count from the landing from above, and the images' include the smearing's entropy.", "steps": [{"minimum_eV": 0.0, "height_A": 1.5, "nearest_neighbours_A": {"Zr": [2.63, 2.63, 2.67]}}, {"hop": "climbed", "top_eV": 0.43, "images_height_A": [1.5, 1.3, 1.05, 1.0, 1.04], "images_eV": [0.0, 0.13, 0.43, 0.34, 0.29], "images_cell_moment_muB": [0.0, 0.0, 0.0, 2.0, 2.0]}, {"minimum_eV": 0.29, "height_A": 1.04, "nearest_neighbours_A": {"S": [2.5, 2.5], "Zr": [2.57, 2.57, 2.79]}}, {"hop": "climbed", "images_height_A": [1.04, 0.87, 0.44, -0.2, -1.08, -1.5], "images_eV": [0.29, 0.36, 0.74, 1.29, 0.34, 0.0], "images_cell_moment_muB": [2.0, 2.0, 2.0, 2.0, 2.0, 0.0]}, {"minimum_eV": 0.0, "height_A": -1.5, "nearest_neighbours_A": {"Zr": [2.63, 2.63, 2.67]}}], "crosses_this_far_from_the_axis_A": 0.9, "higher_paths_tops_eV": [1.33]}, "structures": {"about": "Cartesian positions in Å, from r²SCAN+rVV10, of the guest and of 24 of the sheet's atoms about its way.", "cell": [[14.714, 0.0, 0.0], [-7.357, 12.742, 0.0], [0.0, 0.0, 17.0]], "empty": ["Zr -1.08 1.88 0.00", "Zr -2.81 4.87 0.00", "S -0.90 3.76 1.49", "S -2.80 2.66 -1.49", "Zr 2.81 -4.87 0.00", "Zr 1.08 -1.88 0.00", "S 2.80 -2.66 1.49", "S 0.90 -3.76 -1.49", "Zr 3.03 1.75 -0.27", "S 4.54 0.57 1.35", "S 2.62 -0.50 -1.39", "Zr 0.93 4.80 -0.05", "S 2.76 3.65 1.35", "S 0.88 2.52 -1.39", "Zr 4.62 -1.59 -0.05", "S -4.75 -2.74 1.58", "Zr -4.62 1.59 0.05", "S -2.62 0.50 1.38", "S -4.54 -0.57 -1.35", "S -4.58 3.71 1.49", "Zr -0.93 -4.80 0.05", "Zr -3.03 -1.75 0.27", "S -0.88 -2.52 1.39", "S -2.76 -3.65 -1.35"], "landing_from_above": ["Pt 0.90 0.52 1.53", "Zr -0.90 1.88 0.16", "Zr -2.81 4.84 -0.06", "S -0.90 3.84 1.53", "S -2.72 2.63 -1.40", "Zr 2.79 -4.85 -0.06", "Zr 1.17 -1.71 0.16", "S 2.87 -2.70 1.52", "S 0.91 -3.67 -1.40", "Zr 2.75 1.59 -0.07", "S 4.57 0.51 1.40", "S 2.70 -0.56 -1.47", "Zr 0.96 4.84 -0.10", "S 2.73 3.71 1.40", "S 0.86 2.62 -1.47", "Zr 4.67 -1.59 -0.10", "S -4.76 -2.75 1.61", "Zr -4.60 1.59 0.02", "S -2.64 0.50 1.40", "S -4.52 -0.57 -1.36", "S -4.58 3.72 1.45", "Zr -0.92 -4.78 0.02", "Zr -3.04 -1.76 0.29", "S -0.89 -2.54 1.40", "S -2.75 -3.63 -1.36"], "top_of_the_path": ["Pt -0.74 -0.42 -0.23", "Zr -1.15 2.05 -0.17", "Zr -2.84 4.92 0.04", "S -0.91 3.82 1.49", "S -2.95 2.79 -1.59", "Zr 2.84 -4.92 0.04", "Zr 1.20 -2.02 -0.17", "S 2.85 -2.69 1.49", "S 0.94 -3.94 -1.59", "Zr 2.98 1.72 -0.31", "S 4.50 0.58 1.35", "S 2.75 -0.54 -1.45", "Zr 0.93 4.84 0.00", "S 2.75 3.60 1.35", "S 0.91 2.65 -1.45", "Zr 4.65 -1.62 0.00", "S -4.72 -2.73 1.63", "Zr -4.63 1.60 -0.01", "S -2.76 0.67 1.39", "S -4.55 -0.60 -1.35", "S -4.61 3.72 1.46", "Zr -0.92 -4.81 -0.01", "Zr -2.95 -1.70 0.29", "S -0.80 -2.72 1.39", "S -2.80 -3.64 -1.35"]}, "run_times": ["relaxation with r²SCAN+rVV10 in our DFT code (3 atoms): 7 s on 8 vCPUs (AMD EPYC).", "starting structures, relaxed by the learned potential PET-MAD-S 1.6 (46 atoms): 48 s on 4 vCPUs (AMD EPYC).", "r²SCAN+rVV10 relaxations in our DFT code, with searches for lower electronic states, 23 runs (46 to 47 atoms): 164 to 665 s each on 16 vCPUs (AMD EPYC).", "a search for resting places and paths, by the learned potential PET-MAD-S 1.6 (47 atoms): 342 s on 8 vCPUs (AMD EPYC).", "r²SCAN+rVV10 climbing elastic band in our DFT code, with a search for lower electronic states at its top, 3 runs (47 atoms): 494 to 1,302 s each on 16 vCPUs (AMD EPYC, Intel Xeon).", "single points in our DFT code, with searches for lower electronic states, by r²SCAN+rVV10, rev-vdW-DF2, RPBE, 4 runs (1 to 47 atoms): 229 to 919 s each on 16 vCPUs (AMD EPYC).", "HSE06+rVV10 single point in our DFT code, started from r²SCAN+rVV10's, with searches for lower electronic states, 4 runs (1 to 47 atoms): 25 to 66 s each on one H200.", "single points in our DFT code, with searches for lower electronic states, by r²SCAN+rVV10 (46 atoms): 194 s on 16 vCPUs (AMD EPYC).", "r²SCAN+rVV10 relaxation of the solid metal in our DFT code (1 atoms): 10 s on 8 vCPUs (AMD EPYC)."]}